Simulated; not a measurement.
{"formula": "CaLaMgAl2Si3O12(OH)", "space_group": "P2_1/m", "property": "dielectric response", "method": {"name": "r²SCAN perturbation theory, at 0 K", "program": "dft"}, "notes": ["Harmonic stretches of bonds to H lie several per cent above the real ones.", "Any group that turns in the real crystal, and would add to the static permittivity, is held here in one orientation.", "The indices and the reflectance, at normal incidence, hold well below the gap and above the vibrations, and the polarisability is by Clausius and Mossotti's relation. A single permittivity is a mean over directions, and the single index and the reflectance follow from the mean electronic permittivity. The principal indices are listed lowest first, and the birefringence is their spread.", "Tensors have x along a and y in the plane of a and b, and a Born tensor is that of the atom at its site's listed position, with a row for each direction of the field. An element's sites are numbered in the structure's order.", "The listed frequencies are harmonic, at Γ and transverse, with each degenerate set given once. Stability away from Γ wasn't calculated.", "The remaining notes are on the crystal's structure and ground state.", "The gap in r²SCAN is typically 20 to 30% too narrow, by our tests."], "structure": {"cell": {"a": 8.921, "b": 5.667, "c": 10.113, "beta": 114.45}, "sites": [["Ca", "2e", 0.2368, 0.25, 0.348], ["La", "2e", 0.4071, 0.25, 0.0741], ["Mg", "2e", 0.2922, 0.25, 0.711], ["Al", "2a", 0, 0, 0], ["Al", "2c", 0, 0, 0.5], ["H", "2e", 0.0552, 0.25, 0.8183], ["Si", "2e", 0.6643, 0.25, 0.4612], ["Si", "2e", 0.6846, 0.25, 0.7821], ["Si", "2e", 0.8178, 0.25, 0.1815], ["O", "2e", 0.0465, 0.25, 0.6253], ["O", "2e", 0.079, 0.25, 0.9226], ["O", "2e", 0.4884, 0.25, 0.3259], ["O", "2e", 0.535, 0.25, 0.8295], ["O", "2e", 0.6233, 0.25, 0.6058], ["O", "2e", 0.9367, 0.25, 0.0926], ["O", "2e", 0.9565, 0.25, 0.3519], ["O", "4f", 0.2058, 0.5114, 0.1567], ["O", "4f", 0.2347, 0.5071, 0.5352], ["O", "4f", 0.3058, 0.5246, 0.8588]], "relaxed_in": "r²SCAN", "starting_structure": "a calculated one from the Materials Project"}, "values": {"static_permittivity": 13.2, "electronic_permittivity": 3.08, "ionic_permittivity": 10.1, "refractive_index": 1.75, "principal_refractive_indices": [1.746, 1.75, 1.768], "birefringence": 0.022, "reflectance_below_the_gap": 0.075, "electronic_polarisability_Å3_per_formula_unit": 22.7, "static_permittivity_tensor": [[10.7, 0, -0.1], [0, 19.4, 0], [-0.1, 0, 9.36]], "electronic_permittivity_tensor": [[3.06, 0, -0.02], [0, 3.06, 0], [-0.02, 0, 3.12]], "born_charges_e": [{"site": "Ca", "mean": 2.5, "tensor": [[2.6, 0, -0.27], [0, 2.4, 0], [-0.26, 0, 2.49]]}, {"site": "La", "mean": 4.06, "tensor": [[3.86, 0, 0], [0, 4.01, 0], [-0.16, 0, 4.31]]}, {"site": "Mg", "mean": 2.11, "tensor": [[1.94, 0, 0.12], [0, 2.18, 0], [0.07, 0, 2.21]]}, {"site": "Al1", "mean": 3.02, "tensor": [[3.26, -0.16, 0.11], [-0.13, 3.05, -0.04], [0.19, 0.1, 2.75]]}, {"site": "Al2", "mean": 3.0, "tensor": [[2.98, -0.11, 0.27], [-0.19, 3.07, -0.1], [0.09, -0.17, 2.96]]}, {"site": "H", "mean": 0.66, "tensor": [[0.5, 0, -0.27], [0, 0.38, 0], [-0.27, 0, 1.1]]}, {"site": "Si1", "mean": 3.29, "tensor": [[3.19, 0, 0.06], [0, 3.03, 0], [0.17, 0, 3.66]]}, {"site": "Si2", "mean": 3.16, "tensor": [[2.89, 0, -0.26], [0, 3.26, 0], [-0.15, 0, 3.34]]}, {"site": "Si3", "mean": 3.22, "tensor": [[3.35, 0, 0.09], [0, 3.06, 0], [0.35, 0, 3.26]]}, {"site": "O1", "mean": -1.93, "tensor": [[-1.65, 0, -0.08], [0, -1.98, 0], [0.01, 0, -2.14]]}, {"site": "O2", "mean": -1.69, "tensor": [[-1.84, 0, 0.13], [0, -1.57, 0], [0.07, 0, -1.66]]}, {"site": "O3", "mean": -2.03, "tensor": [[-1.9, 0, -0.29], [0, -1.32, 0], [-0.31, 0, -2.86]]}, {"site": "O4", "mean": -1.83, "tensor": [[-2.13, 0, 0.14], [0, -1.87, 0], [0.25, 0, -1.49]]}, {"site": "O5", "mean": -1.94, "tensor": [[-1.51, 0, 0.7], [0, -1.33, 0], [0.66, 0, -2.97]]}, {"site": "O6", "mean": -1.94, "tensor": [[-2.33, 0, 0.5], [0, -1.72, 0], [0.42, 0, -1.76]]}, {"site": "O7", "mean": -2.0, "tensor": [[-1.63, 0, -0.25], [0, -1.72, 0], [-0.22, 0, -2.66]]}, {"site": "O8", "mean": -1.93, "tensor": [[-1.89, -0.13, -0.16], [-0.18, -2.12, -0.17], [-0.22, -0.12, -1.78]]}, {"site": "O9", "mean": -1.92, "tensor": [[-2.01, -0.34, -0.02], [-0.36, -2.08, -0.05], [-0.02, -0.09, -1.66]]}, {"site": "O10", "mean": -1.99, "tensor": [[-1.88, 0.19, -0.17], [0.19, -2.26, 0.38], [-0.22, 0.33, -1.83]]}], "infrared_active_frequencies_cm-1": [53, 113, 118, 130, 158, 161, 171, 174, 192, 195, 229, 235, 243, 255, 266, 272, 283, 288, 293, 303, 314, 317, 328, 330, 339, 347, 355, 357, 365, 369, 384, 405, 405, 413, 414, 438, 455, 481, 493, 494, 509, 526, 530, 531, 543, 580, 582, 589, 612, 630, 630, 660, 665, 683, 722, 850, 881, 891, 900, 908, 918, 923, 942, 978, 1001, 1044, 1074, 1119, 3302], "permittivity_that_each_adds": [2.64, 1.3, 0.6, 0.6, 0.23, 0.05, 0.36, 0.02, 0.05, 0.17, 0.13, 0.01, 0.09, 0.12, 0.16, 0.16, 0.05, 0.13, 0.01, 0.07, 0.03, 0.0, 0.02, 0.05, 0.0, 0.04, 0.35, 0.11, 0.25, 0.07, 0.11, 0.1, 0.01, 0.01, 0.08, 0.18, 0.24, 0.04, 0.0, 0.25, 0.13, 0.0, 0.01, 0.0, 0.13, 0.03, 0.03, 0.08, 0.0, 0.02, 0.05, 0.04, 0.06, 0.0, 0.02, 0.0, 0.03, 0.06, 0.01, 0.1, 0.1, 0.07, 0.01, 0.07, 0.02, 0.01, 0.06, 0.01, 0.01], "other_optical_frequencies_cm-1": [89, 112, 121, 125, 131, 152, 165, 181, 185, 200, 216, 228, 231, 269, 281, 282, 290, 293, 301, 312, 317, 323, 340, 342, 367, 385, 388, 405, 417, 418, 434, 451, 463, 467, 499, 500, 503, 515, 556, 562, 577, 583, 599, 604, 618, 681, 844, 872, 904, 913, 916, 931, 932, 965, 969, 1000, 1054, 1076, 1113, 3314], "highest_polar_longitudinal_frequency_cm-1": 3318}, "ground_state": {"method": "r²SCAN", "program": "dft", "energy_above_hull_meV_per_atom": 0, "magnetic_order": "none"}, "notes_on_the_results": {"notes": ["Of the 10.1 that the ions add to the mean permittivity, 2.64 comes from the vibration at 53 cm⁻¹ (kinetic energy 58% La and 27% O) and 1.30 from that at 113 cm⁻¹ (57% O and 26% Ca). The polar vibrations' mean frequency, weighted by what each adds and taken over inverse squares, is 93 cm⁻¹.", "The lowest optical vibration's kinetic energy is 58% La and 27% O, and the highest one's 94% H.", "The structure's symmetry forbids piezoelectricity."], "on_the_method": {"known_error": "In our tests against measurements, in r²SCAN, electronic permittivities of main-group and closed-shell compounds were typically 4% too high (65 crystals), and static ones under 20 were 4% off (85, mostly measured at room temperature), but no tested crystal was molecular or hydrogen-bonded."}}, "run_times": {"this_property": ["r²SCAN DFPT Γ-point phonons, permittivity and Born charges with their ground state (44 atoms, 24 k-points, further k-points of its own for the field's response): 2.4 min on 16 vCPUs (Intel Xeon)."]}}